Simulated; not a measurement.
{"fragment": "AlH(CH3)", "formula": "AlCH4", "covered_by": "CH3O*, 12 in the cell, or 8.6 a nm²", "face": "Al₃Ta(110)", "about": "Part of a network of reactions for the thermal atomic layer deposition of Al3Ta on itself. The slab was cut from the crystal at rev-vdW-DF2's lattice (a = 3.846, c = 8.550 Å), and is 8.1 Å thick, with its lowest 57% of atoms held and Al outermost. In rev-vdW-DF2 it had the lowest surface energy of 23 endings of 9 low-index faces that aren't polar, each in its smallest cell, at chemical potentials midway between those of the film's equilibria with its two neighbouring solids. In rev-vdW-DF2's tests of this slab with Cl, CO and an adatom, a finer k-mesh than the energies' moved an energy of adsorption by up to 0.01 eV (0.7%), a wider cell (where the site was the same) by 0.01 eV (0.6%), and more held layers by 0.04 eV (2.3%), where the percentages are of those energies' mean size.", "method": "Plane-wave PAW DFT in our DFT code. rev-vdW-DF2 made the structures and vibrations, from starts that learned potentials proposed, and r²SCAN+rVV10, optB88-vdW and RPBE are single points on those structures. optB88-vdW is close kin to rev-vdW-DF2, so their agreement shows little. RPBE has no dispersion, so it binds large fragments too weakly, to the slab and to each other. A star marks what is adsorbed. Energies are electronic, with no zero-point energy unless they say so. PET-MAD ran with D3 dispersion. The slab is Al66Ta18, with its lowest 48 atoms held, in a cell of 1.40 nm² by 25 Å, with a dipole correction. Its k-mesh is 2×2 shifted for structures and 3×3 for energies, which are extrapolated from a Gaussian smearing of 0.2 eV. Each energy had a search for lower electronic states. rev-vdW-DF2's also tested for a magnet, and the other methods have spin only where it found one. In a bond or a structure the slab's atoms are marked (s) and the layer's (l), and z is from the slab's highest atom under the layer alone. Atoms count as bonded within 1.22 times the sum of their covalent radii plus 0.1 Å, and hollows of different stacking aren't told apart. Wavenumbers are with the slab held still, so by the reduced mass the stretch of a bond to one of its atoms is too low, by up to about half where that atom is much the lighter. The layer is held still too, so the stretch of a heavy atom's bond to one of its light atoms can be several times too low. The layer's copies are spectators, and whatever the equation names is added to them. Every structure has that same count, which stay whole on the slab but are arranged anew, and its energy is taken against the layer alone, as its own search arranged it, which needn't be the lowest way. What is added can squeeze the spectators into the rest of a small cell, which can cost more than on a wide face at this coverage. Only a metal atom that is added, bare or in a complex, may bond to spectators, and not if one of its ligands is their like. Any other bond to one counts as another species, and so as another step. Whether such a layer would form, or last at a process's temperature, isn't tested here.", "the_layer_alone_in_rev-vdW-DF2": {"copies_by_their_bonds": {"O to 2 Al": 12}}, "known_errors": ["Against 9 binding energies of H, O and small molecules on Ru, Rh and Ir, derived from measurements, the mean absolute error was 0.33 eV (29% of the mean size) in rev-vdW-DF2, 0.49 (43%) in r²SCAN+rVV10, 0.33 (29%) in optB88-vdW and 0.29 (25%) in RPBE. In rev-vdW-DF2, all of them were too strong. RPBE's error is mostly that of NH₃ and two alkanes, which it binds too weakly or not at all. In rev-vdW-DF2, 7 differences between them of over 0.2 eV (0.61 on average) were 25% off, and 100% had the right sign. So rev-vdW-DF2 missed our pass mark (0.2 eV and 25%, with differences under 50% off and 85% right in sign). Trends between faces are barely tested. No measured case had a halogen, a precursor or a large ligand, or was on Mo or a compound.", "In all 26 whole reactions that were checked against tabulated enthalpies (of metal halides, carbonyls and RuO₄), all four methods put the way from the gaseous precursor to the film too far uphill, by a mean 1.6 to 1.9 eV a molecule (47% to 57% of the mean size). Their spread doesn't show this error, and how it's shared among the steps is unknown.", "That check is of clean faces. Among spectators only two values were checked, water's binding among O on Ru and CO's barrier to burning among O on Rh (with 0.44 of a layer, against the measured 0.5), and the mean absolute error was 0.18 eV (20% of the mean size) in rev-vdW-DF2, 0.33 (37%) in r²SCAN+rVV10, 0.18 (21%) in optB88-vdW and 0.27 (30%) in RPBE. These are too few for a pass.", "A lower arrangement may exist. A fragment that is no step's reactant has seldom had such a start.", "Of 161 random states and tops on covered faces, a search twice as long from another seed found one lower by over 0.1 eV for 29 (18%), by 1.12 eV at most, and only a higher one for 25. It found one for 1 of the 2 that had none.", "In 14 random cases with no spin in the narrower cells, VASP's r²SCAN+rVV10 gave the saddles' heights over their two ends within 0.008 eV of this program's on average (1.0% of their mean size), and 0.04 eV at worst."], "search": "The learned potential PET-MAD relaxed 68 starts, and then 48 changes to the lowest. Some were set aside, as it broke up (11 starts); one of the slab's atoms left its site (2 starts); a spectator rose out of contact with the slab (1 start). Another learned potential relaxed the lowest again. DFT relaxed 5 of the proposed structures.", "reaction": "Al(solid) + CH4(g) → AlH(CH3)*", "its_energy_eV": {"covered": {"rev-vdW-DF2": 0.53, "r²SCAN+rVV10": 0.48, "optB88-vdW": 0.4, "RPBE": 1.55, "range": "1.15 eV, 155% of their mean size (0.13 eV without RPBE)", "signs": "agree"}, "clean": {"rev-vdW-DF2": 0.04, "r²SCAN+rVV10": 0.01, "optB88-vdW": -0.05, "RPBE": 0.38}}, "rise_from_the_clean_face_eV": {"rev-vdW-DF2": 0.49, "r²SCAN+rVV10": 0.48, "optB88-vdW": 0.44, "RPBE": 1.17, "range": "0.73 eV, 113% of their mean size (0.05 eV without RPBE)", "signs": "agree"}, "in_rev-vdW-DF2": {"bonded": "Al to 3 Al and 1 Ta; H to 1 Al", "bonded_on_the_clean_face": "Al to 3 Al and 1 Ta; H to 1 Al", "bonds_to_the_slab_Å": {"Al1–Al(s)": [2.64, 2.78, 2.9], "Al1–Ta(s)": [2.64], "H6–Al(s)": [1.69]}, "own_bonds_Å": {"Al1–C2": 2.02, "C2–H3": 1.1, "C2–H4": 1.1, "C2–H5": 1.1, "Al1–H6": 1.95}, "bader_charge_e": -0.58, "bader_charges_e": {"Al1": 0.97, "C2": -0.65, "H3": -0.02, "H4": -0.03, "H5": -0.02, "H6": -0.84}, "work_function_eV": {"the_layer_alone": 2.47, "with_it": 2.55}, "wavenumbers_cm-1": "145 172 200 207 249 259 563 596 637 671 813 1178 1405 1413 1497 2944 3009 3035", "to_the_nearest_spectators_Å": ["H6–H(l) 2.27", "Al1–H(l) 2.34", "Al1–H(l) 2.61"], "structure_Å": "Al1 0.00 0.00 1.18; C2 0.08 0.08 3.20; H3 -0.87 -0.31 3.60; H4 0.89 -0.45 3.72; H5 0.12 1.14 3.49; H6 -1.22 1.49 1.48; Ta(s) 0.12 -0.32 -1.44; Al(s) -1.30 1.87 -0.16; Al(s) -1.01 -2.46 0.01; Al(s) 1.61 1.80 -0.20; H(l) -0.04 3.40 1.86; H(l) -2.26 -0.13 1.75; H(l) 2.26 -0.71 2.28"}, "doubts": ["Some of these results are doubtful; see the notes after them."], "notes_on_the_results": {"doubts": ["AlH(CH3)*, with the layer, moves an atom of the slab by about 1.44 Å, so it doesn't simply lie on the face as that was cut.", "In rev-vdW-DF2 1 of 5 starts of AlH(CH3)* didn't stay as they were. The lowest of those became Al(CH3)* + H*, 0.02 eV below the given state, which may be short-lived."]}, "run_times": ["a search for a fragment's layers with the learned potential PET-MAD (194 atoms): 5,577 s on 16 vCPUs (Intel Xeon).", "anneals by molecular dynamics, and relaxations with a learned potential, and not DFT (144 atoms): 123 s on one shared H100.", "relaxations with a learned potential, and not DFT, 2 runs (144 to 150 atoms): 2 to 3 s each on one shared H100.", "rev-vdW-DF2 relaxation of a slab in our DFT code, 10 runs (144 to 150 atoms): 118 to 469 s each on 16 vCPUs (AMD EPYC, Intel Xeon).", "rev-vdW-DF2 single point on a slab in our DFT code, with a search for lower electronic states, 5 runs (144 to 150 atoms): 26 to 478 s each on 16 vCPUs (AMD EPYC, Intel Xeon).", "a search for a fragment's poses with the learned potential PET-MAD (90 atoms): 188 s on 16 vCPUs (AMD EPYC).", "a search for a fragment's poses among spectators with the learned potential PET-MAD (150 atoms): 1,163 s on 16 vCPUs (Intel Xeon).", "r²SCAN+rVV10 single point on a slab in our DFT code, with a search for lower electronic states, 3 runs (144 to 150 atoms): 158 to 254 s each on 16 vCPUs (AMD EPYC).", "optB88-vdW single point on a slab in our DFT code, with a search for lower electronic states, 3 runs (144 to 150 atoms): 99 to 219 s each on 16 vCPUs (AMD EPYC, Intel Xeon).", "RPBE single point on a slab in our DFT code, with a search for lower electronic states, 3 runs (144 to 150 atoms): 58 to 161 s each on 16 vCPUs (AMD EPYC, Intel Xeon).", "rev-vdW-DF2 force constants of an adsorbate by finite differences in our DFT code (150 atoms): 584 s on 16 vCPUs (AMD EPYC)."]}